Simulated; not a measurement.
{"formula": "Ti3Mo3Ga2", "space_group": "Pmm2", "property": "relaxed structure and formation energy", "method": {"name": "r²SCAN", "program": "dft", "known_error": "On alloys and other crystals with few anions or none in our tests, it missed measured formation enthalpies by 0.05 eV per atom and volumes by 1.5% on average. Its competing phases and elements may have used any of our builds. Put on one zero, their energies agreed within 0.13 meV per atom in nine of ten, but about one magnetic run in fifty ended in another state."}, "notes": ["A learned potential took the relaxation's first steps, and DFT finished it. No distortion of lower symmetry was looked for, except any that an order of spins or orbitals brings, so the crystal may be unstable against one.", "The hull is built from a list of measured and predicted phases of these elements, in the same method. Most of those were relaxed by a learned potential and then loosely by DFT, which in a few left the potential's cell as it was.", "In our tests the cohesive energies of 22 transition metals missed by 0.4 eV per atom on average, and a compound carries its elements' errors in proportion.", "The states at the Fermi level are averaged over about 0.1 eV.", "A label such as Ti1 counts that element's sites, in the structure's order.", "The formation energy is relative to ω-Ti (lower in r²SCAN than its usual form), bcc Mo and α-Ga.", "Our list of phases has no other structure of this formula, so none was compared."], "caution": "Some of these results are doubtful; see the notes after them.", "values": {"formation_energy_eV_per_atom": -0.269, "energy_above_hull_meV_per_atom": 106, "cohesive_energy_eV_per_atom": 4.85, "band_gap_eV": 0.0, "states_at_fermi_level_per_eV_per_atom": 1.17, "unenhanced_sommerfeld_coefficient_mJ_per_K2_per_mol_of_atoms": 2.76, "density_g_per_cm3": 7.65, "volume_Å3_per_atom": 15.5, "magnetic_order": "antiferromagnetic", "kind_of_order_is_decided_in_this_method": false, "net_moment_μB_per_formula_unit": 0.0, "dimensions_of_bonding": 3, "is_polar": true, "nearest_neighbours_Å": {"Mo–Mo": 2.39, "Ti–Mo": 2.44, "Ti–Ti": 2.49, "Mo–Ga": 2.76, "Ti–Ga": 2.76}, "neighbours": {"Ti1": "6 Mo (1 at 2.44, 1 at 2.48 and 4 at 3.11 Å), 4 Ga (2 at 2.78 and 2 at 2.80 Å) and 4 Ti at 3.08 Å", "Ti2": "4 Ti (1 at 2.49, 1 at 2.55 and 2 at 3.08 Å), 4 Ga (1 at 2.76, 1 at 2.78 and 2 at 2.79 Å) and 6 Mo (2 at 2.94, 2 at 3.06 and 2 at 3.07 Å)", "Mo1": "6 Ti (1 at 2.44, 1 at 2.48 and 4 at 3.06 Å, the nearest two 180° apart), 4 Ga (2 at 2.79 and 2 at 2.82 Å) and 4 Mo at 3.07 Å", "Mo2": "4 Mo (1 at 2.39, 1 at 2.61 and 2 at 3.07 Å), 4 Ga (1 at 2.76, 2 at 2.79 and 1 at 2.81 Å) and 6 Ti (2 at 2.94, 2 at 3.07 and 2 at 3.11 Å)", "Ga1": "6 Ti (2 at 2.76 and 4 at 2.78 Å) and 6 Mo at 2.79 Å [icosahedron]", "Ga2": "6 Mo (2 at 2.76, 2 at 2.81 and 2 at 2.82 Å) and 6 Ti (4 at 2.79 and 2 at 2.80 Å) [icosahedron]"}, "lowest_mixture_of_other_formulas": [{"formula": "Ti3MoGa2", "space_group": "Cmmm", "share_of_atoms": 0.662, "formation_energy_eV_per_atom": -0.488, "structure_is_from": "Alexandria"}, {"formula": "TiMo4", "space_group": "R-3m", "share_of_atoms": 0.221, "formation_energy_eV_per_atom": -0.137, "structure_is_from": "OQMD"}, {"formula": "Mo3Ga", "space_group": "Pm-3n", "share_of_atoms": 0.118, "formation_energy_eV_per_atom": -0.187, "structure_is_from": "the Materials Project"}], "energy_above_that_mixture_meV_per_atom": 106}, "structure": {"cell": {"a": 5.037, "b": 5.001, "c": 4.921}, "sites": [["Ti", "1a", 0, 0, 0], ["Ti", "2f", 0.2529, 0.5, 0.2582], ["Mo", "1a", 0, 0, 0.5047], ["Mo", "2h", 0.5, 0.2613, 0.7431], ["Ga", "1b", 0, 0.5, 0.7551], ["Ga", "1c", 0.5, 0, 0.2482]], "relaxed_in": "r²SCAN", "before_relaxation": {"source": "a calculated one from the Open Quantum Materials Database", "space_group": "Pmm2", "cell": {"a": 5.004, "b": 5.036, "c": 4.951}, "sites": [["Ti", "1a", 0, 0, 0], ["Ti", "2f", 0.2517, 0.5, 0.2565], ["Mo", "1a", 0, 0, 0.5042], ["Mo", "2h", 0.5, 0.2578, 0.7427], ["Ga", "1b", 0, 0.5, 0.7522], ["Ga", "1c", 0.5, 0, 0.2489]]}}, "notes_on_the_results": {"notes": ["The magnetic order is undecided, since the lowest states are too close to rank with confidence. DFT often gives a metal weak moments that the real one lacks, so this one's may not be real."]}, "run_times": {"relaxation_and_ground_state": ["The learned potential PET-MAD, first guess at the structure, which DFT may not use (8 atoms): 10 s on 4 vCPUs (AMD EPYC).", "r²SCAN single point, 6 runs (8 atoms): from 9 s (96 k-points, spin-polarised) to 26 s (250 k-points, spin-polarised, light settings) on 4 vCPUs (AMD EPYC), summing to 96 s.", "r²SCAN single point, 19 runs (spin-polarised): from 9 s (16 atoms, 128 k-points, light settings) to 74 s (8 atoms, 686 k-points) on 16 vCPUs, summing to 12 min.", "r²SCAN relaxation, 2 runs (spin-polarised): 30 s (8 atoms, 320 k-points, 6 steps) and 75 s (16 atoms, 168 k-points, 7 steps) on 16 vCPUs (Intel Xeon).", "r²SCAN single point with band energies (16 atoms, 392 k-points, bands at 192 k-points, spin-polarised): 1.9 min on 16 vCPUs (Intel Xeon).", "Together these used 4.4 vCPU-hours."]}}